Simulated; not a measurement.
{"film": "amorphous In–Ga oxide (In:Ga = 3:1)", "defect": "one added H", "method": "Plane-wave PAW DFT in VASP 6.6.1, with the potentials In_d, Ga_d_GW, Zn, O and H, at 450 eV, in a periodic amorphous cell of about 72 metal atoms, made self-consistent at the one k-point (¼, ¼, ¼). Each run begins with a rough one in PBEsol, which in a charged cell gives a BRMIX warning, as it starts from neutral atoms. Every run is a single point at a structure that r²SCAN relaxed in our DFT code, in a cell that a learned potential had quenched. A defect's structure is a minimum from a search about one site. It needn't be the lowest there, nor its charge the stable one. The cell has one defect for about 100 O, and a uniform background cancels any charge. Its O are matched to the perfect film's by the least movement, which also names any vacant site, and a distance from the defect is from the nearest of that site and its H. r²SCAN and LAK are meta-GGAs, and HSE06 is a screened hybrid. A quadrupole coupling, as NMR sees it, is C_Q = eQV_zz/h, where V_zz is the largest principal value in size of the electric field gradient at the nucleus, with the atoms at rest and no spin. η is that tensor's asymmetry, from 0 to 1, and near 1 the sign of C_Q means little. Q is 2.85783 for ²H, −25.58 for ¹⁷O, 772 for ¹¹⁵In, 107 for ⁷¹Ga and 122 for ⁶⁷Zn, in mb (Pyykkö, Mol. Phys. 116, 1328, 2018), the last good to 8%. The cores are frozen, so their polarisation is left out. The atoms described are any H, any hydroxyl's O, the nearest metal to any H on metal and, where electrons are trapped, the nearby metal or pair of metals whose spheres gain most s electrons in r²SCAN. Beside an H, those must also match the metals that hold the electrons in our DFT code. If that leaves no O or no metal, the most changed one is added, which is that within 4 Å whose 1s level the defect moves most, up or down. In, Ga and Zn count as bonded to O within 2.65, 2.35 and 2.5 Å, and to H within 2.45, 2.2 and 2.25, and H to O within 1.3.", "film's_making": "The film is modelled by 8 cubic, periodic and stoichiometric cells of 180 atoms, with no surface and no hydrogen of their own. A learned potential cooled each from a melt, at 10 K/ps from 1,900 to 700 K, at no pressure. r²SCAN relaxed the cells to zero pressure, though a cube keeps a shear stress of about 1 GPa, and aged them: it put a vacancy (neutral, and +2) or a proton at each O, or a hydride beside each metal atom, relaxed, undid that and relaxed again, and kept any form that was over 0.04 eV lower with no O–O or metal–metal bond. A wider search can still find lower ones. A sputtered or ALD film isn't made so, and its structure may differ.", "known_errors": "Against PySCF's r²SCAN with all electrons in 11 small molecules, the gradients at In, Ga and Zn were on average 10 to 12% too small with the usual potentials, and 2 to 4% with semicore ones, which free the next s and p shells. With either they were about 4% too small at O, and 3% too large at H. In four cells of amorphous InGaZnO₄, semicore potentials raised In's by 10%, Ga's by 9% and Zn's by 4%. No value here is corrected for that. In five defects' cells with the usual potentials, a cutoff of 600 eV or four k-points moved an element's in r²SCAN by under 1% on average. No larger cell was tried, and no second code has repeated a film.", "lab_check": "Against seven measured couplings of Zn, Ga and O in crystalline oxides and hydroxides, r²SCAN's median miss was 20%, which misses our bar of 15%, LAK's 20% and HSE06's 18%. r²SCAN's were 20 to 26% too small at three Ga, 43% at the one Zn, and up to 17% too large at three O. With semicore potentials, which we tried afterwards, its median miss was 18%. We found none at In or H, or in a film.", "series": "Quadrupole couplings: added H atoms in amorphous In–Ga oxide (In:Ga = 3:1)", "cell": {"name": "cell 2, site 76", "atoms_with_no_defect": "In54 Ga18 O108", "side_Å": 13.36, "film's_density_g/cm³": 6.51}, "charge": "−1", "hydrogen_is": "H on metal", "atoms_within_4_Å_of_the_defect_or_described_below,_by_their_numbers_in_this_cell,_xyz_in_Å": "H 180: 0.00 0.00 0.00; Ga 55: -1.34 -0.68 0.28; O 137: 1.72 1.28 -0.06; In 5: 2.13 -0.77 0.20; In 24: -0.22 2.26 -0.93; O 171: -0.48 0.79 -2.41; O 148: -1.71 -0.13 2.05; O 106: 1.04 -1.95 -1.57; O 76: 1.03 -2.31 0.99; O 120: -2.73 0.26 -0.58; O 163: -1.39 -2.47 -0.29; O 92: -1.50 2.26 1.03; O 101: 1.29 0.54 2.76; In 25: -0.38 1.79 2.80; Ga 64: 0.35 -3.36 -0.52; In 26: -0.49 -2.04 -3.02; In 22: 2.75 1.90 1.89; In 27: -3.38 1.21 1.42; In 52: -2.51 0.93 -2.85; O 77: 1.38 2.88 -2.37", "about_this_form": ["This form came from a search for H on metal, which usually isn't the lowest at this charge: in r²SCAN a hydroxyl beside a metal–metal bond is often lower.", "The film doesn't go back once this defect is undone, so its changes include a lasting rearrangement."], "nuclei": [{"nucleus": "²H of atom 180", "is": "an H on metal", "neighbours_(and_how_many_O_each_metal_has)": "Ga at 1.53 Å (3 O), In at 2.27 Å (5 O); nearest O at 2.14 and 2.58 Å", "C_Q_MHz": {"r²SCAN": 0.085, "LAK": 0.089, "HSE06": 0.085}, "η": {"r²SCAN": 0.27, "LAK": 0.27, "HSE06": 0.27}}, {"nucleus": "¹⁷O of atom 171", "is": "the most changed O within 4 Å", "neighbours_(and_how_many_O_each_metal_has)": "In at 2.09 Å (6 O), In at 2.09 Å (6 O), In at 2.19 Å (6 O)", "from_the_defect_Å": 2.58, "in_the_perfect_film": "Ga at 1.81 Å (4 O), In at 2.08 Å (6 O), In at 2.24 Å (6 O)", "moved_from_there_Å": 1.91, "in_the_perfect_film_in_r²SCAN": {"C_Q_MHz": 3.97, "η": 0.64}, "C_Q_MHz": {"r²SCAN": 3.79, "LAK": 3.53, "HSE06": 4.01}, "η": {"r²SCAN": 0.17, "LAK": 0.18, "HSE06": 0.15}}, {"nucleus": "⁷¹Ga of atom 55", "is": "the nearest metal to an H on metal", "neighbours": "O at 1.87, 1.89 and 1.89 Å; H at 1.53 Å; nearest metal In at 3.00 Å", "from_the_defect_Å": 1.53, "in_the_perfect_film": "O at 1.81, 1.85, 1.87 and 1.91 Å; nearest metal In at 3.00 Å", "moved_from_there_Å": 0.24, "in_the_perfect_film_in_r²SCAN": {"C_Q_MHz": 13.6, "η": 0.55}, "C_Q_MHz": {"r²SCAN": -19.4, "LAK": -19.5, "HSE06": -19.6}, "η": {"r²SCAN": 0.73, "LAK": 0.71, "HSE06": 0.75}}], "other_atoms_within_4_Å": {"columns": "the atom (and its neighbours), its distance from the defect in Å, C_Q in MHz in the perfect film in r²SCAN, the same here in r²SCAN, LAK and HSE06, and η here in r²SCAN", "rows": ["O 137 (In4) 2.14 1.71 -2.58 -2.52 -2.67 0.65", "In 5 (5 O and 1 H, was 6 O) 2.27 229 272 269 285 0.53", "In 24 (6 O) 2.45 -253 -263 -261 -278 0.12", "O 148 (In3Ga, was In2Ga) 2.67 -4.70 -3.69 -3.46 -3.81 0.37", "O 106 (In3Ga, was In2Ga) 2.71 4.67 3.52 3.28 3.69 0.42", "O 76 (InGa2) 2.72 4.77 5.32 4.92 5.54 0.14", "O 120 (In3Ga) 2.80 2.87 2.59 2.44 2.73 0.93", "O 163 (InGa2, was In2Ga2) 2.85 3.83 4.61 4.22 4.86 0.49", "O 92 (In4) 2.90 1.33 1.93 1.96 1.91 0.72", "O 101 (In3, was In4) 3.09 2.58 3.44 3.12 3.68 0.20", "In 25 (6 O, was 5 O) 3.34 -185 -229 -226 -241 0.45", "Ga 64 (5 O) 3.42 -17.5 15.1 15.0 15.5 0.53", "In 26 (5 O, was 7 O) 3.68 -296 -264 -261 -281 0.20", "In 22 (6 O) 3.84 -221 -130 -129 -137 0.45", "In 27 (6 O, was 5 O) 3.86 267 246 245 257 0.61", "In 52 (6 O, was 5 O) 3.92 -163 -291 -289 -309 0.39", "O 77 (In4) 3.97 2.44 -1.54 -1.47 -1.58 0.79"]}, "run_times": ["r²SCAN ground state, with core levels and field gradients, in VASP, 2 runs (180 to 181 atoms): 721 to 739 s each on 16 vCPUs (AMD EPYC).", "LAK ground state, with core levels and field gradients, in VASP (181 atoms): 1,217 s on 16 vCPUs (AMD EPYC).", "HSE06 ground state, with core levels and field gradients, in VASP (181 atoms): 3,193 s on 16 vCPUs (AMD EPYC)."]}